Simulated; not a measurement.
{"material": "amorphous SiO₂/largely crystalline HfO₂ with an oxide layer of 75% Sm and 25% Ti", "family": "dipole layers between amorphous silica and largely crystalline hafnia", "design": {"dopant": "Ti", "codopant": "Sm", "share": 75}, "added_cations_1e14_per_cm2": {"Sm": 5.44, "Ti": 1.81}, "method": "Learned potentials made this structure. NEP89 quenched the two films, and PET-MAD relaxed them, and then, with every mass set to 25 u, melted the middle of the stack at 5000 K, held it at 3200 K for 4.5 ps, cooled it to 1400 K in 9 ps and then to 100 K, and relaxed it. r²SCAN in our DFT code at 500 eV (PAW, Γ point, dipole correction) then relaxed it for up to 12 steps, towards 0.12 eV/Å. Atoms tagged 0 stayed where the potentials put them, and those tagged 2 moved as one body. The undoped stacks' and crystalline oxides' values were calculated beforehand in our DFT code, with the same PAW files. A threshold shift is the vacuum step of a blank, which is the same stack with a layer of HfO₂, less this stack's. The learned potential is poor for open 4f shells, so it melted Y in place of Sm, and only the DFT relaxation tells the two apart. There Sm is trivalent, with its 4f electrons held in the core, so their levels are left out of the gap.", "check_against_measurements": "This method missed its check: for six elements, differences between mean shifts were 0.32 V off, where 0.25 was allowed and predicting no change gives 0.44. That supports a large change's direction, and not its size. The other quantities are unchecked. No measured shift was compared for Sm. Measured with Ti alone, in other stacks: about +0.25 V for 1 nm of its oxide (Maeng et al., Applied Physics Letters 96, 082905, 2010).", "limits": "There is no silicon channel, gate metal or fixed charge, and the layer was put at the interface by hand. The potentials have no explicit long-range electrostatics. PET-MAD's energies favour large dipoles more than r²SCAN's do, so it probably exaggerates differences between layers. The slab's free faces can set its gap. The melt's height is fixed by an assumed volume for each oxide, which the added thickness mostly repeats.", "note": "This is one small glass. Its step scatters from glass to glass by 0.6 to 1.2 V, depending on the layer, so only the mean of many is a prediction. A state's shares are as our DFT code divides it among the atoms, and another division would give other shares.", "caution": "Some of these results are doubtful; see the notes after them.", "zero_of_the_shifts": "The blank only adds HfO₂ to HfO₂, which should shift nothing, yet its vacuum step lies 0.26 ± 0.05 V from that of the stack with no layer, for an unknown cause. So the zero of these shifts is unsure by about that much, and those from the blank were mostly more negative than the measured ones.", "threshold_shift_of_all_cells_V": {"mean": -0.375, "standard_error": 0.073, "cells": 128, "mean_from_the_stack_with_no_layer": -0.11}, "r2SCAN": {"vacuum_step_hafnia_less_silica_eV": -1.29, "slab_gap_eV": 3.542, "highest_filled_state_shares": {"O": 0.95, "Si": 0.02, "Hf": 0.0, "Sm": 0.03, "Ti": 0.0}, "lowest_empty_state_shares": {"O": 0.21, "Si": 0.01, "Hf": 0.01, "Sm": 0.01, "Ti": 0.76}, "threshold_shift_V": -0.138, "largest_force_left_eV_per_angstrom": 0.09, "dopants": {"Sm": {"effective_coordination_number": 5.15, "oxygen_bond_angstrom": 2.303, "share_of_its_oxygens_on_Si": 0.52, "share_of_its_oxygens_on_Hf": 0.62}, "Ti": {"effective_coordination_number": 3.92, "oxygen_bond_angstrom": 1.805, "share_of_its_oxygens_on_Si": 0.29, "share_of_its_oxygens_on_Hf": 0.43}}, "Si_O_Si_bridges": 40, "oxygens_on_one_Si": 16, "O_O_bonds": 0}, "structure_from_the_learned_potentials": {"cell_angstrom": [10.5, 10.5, 29.0], "elements": "O Si Si Si O O O Si O O O Si Si O Si O Si Si Si O Si O O Si O O O Si Si O O O O O Si O O Si O O Si O O O O Si O O Si O O O O Si O Si O O O Si Si O O Si O O O O O O O O O O O O O O O Hf O O O Hf O O O Hf O O Hf O Hf O O O O Hf O O O Hf O O Hf O O Hf Hf Hf O O O Hf O Hf O O O O O Hf Hf Hf Hf O O O Hf Hf O O Hf O O O Hf Hf Hf O Hf O O O Sm O O Sm Sm O O Sm Ti Ti O Sm O O O Sm O O O O O", "tags": "001111000001101110010001101001100011101001111100110101001111100011011110122121111112121212212111211222211221211221212212121221111222122211212221111111111111111111111", "positions_angstrom": [[3.377, 3.662, 5.697], [4.443, 4.417, 6.681], [7.001, 6.326, 8.883], [4.08, 1.872, 11.317], [5.142, 8.611, 10.245], [10.404, 5.742, 11.076], [4.053, 10.207, 8.146], [3.452, 9.07, 7.143], [10.32, 10.194, 5.511], [0.429, 7.787, 6.794], [9.6, 4.135, 7.009], [3.801, 8.374, 13.466], [4.956, 10.071, 9.497], [0.727, 4.237, 5.053], [6.293, 4.129, 15.262], [4.106, 0.504, 10.496], [9.78, 7.19, 10.42], [1.226, 7.245, 8.142], [0.24, 4.218, 8.127], [8.772, 6.221, 13.515], [5.361, 7.169, 6.625], [0.87, 9.965, 7.966], [9.397, 2.346, 5.02], [6.131, 8.372, 11.544], [0.71, 1.403, 9.778], [4.699, 8.564, 6.239], [4.185, 0.008, 16.496], [9.644, 3.925, 5.422], [10.428, 0.563, 8.641], [2.806, 7.603, 12.473], [9.093, 10.39, 9.316], [4.219, 6.012, 6.558], [7.773, 5.666, 7.653], [6.551, 6.678, 5.633], [0.992, 1.808, 11.332], [7.818, 1.418, 11.103], [9.846, 3.878, 9.432], [0.819, 9.331, 6.466], [5.255, 5.001, 16.102], [2.749, 7.837, 7.981], [1.814, 3.294, 5.9], [0.441, 7.764, 9.467], [4.887, 1.586, 12.694], [3.23, 9.859, 14.03], [6.608, 4.693, 13.662], [1.853, 3.334, 14.915], [6.019, 4.172, 6.288], [0.948, 5.666, 8.239], [7.733, 0.108, 10.201], [6.436, 0.163, 9.189], [9.992, 1.498, 7.387], [9.836, 8.13, 11.707], [1.41, 1.772, 5.49], [4.632, 4.416, 9.715], [2.364, 9.515, 6.015], [7.235, 5.285, 6.143], [4.051, 7.509, 14.79], [2.541, 2.369, 11.421], [8.302, 6.892, 9.763], [9.697, 4.244, 10.991], [7.517, 5.67, 12.692], [4.112, 3.984, 8.206], [5.928, 7.349, 8.153], [10.37, 1.303, 5.806], [6.083, 5.219, 9.641], [0.08, 3.149, 11.744], [1.483, 3.366, 7.498], [7.404, 9.306, 11.163], [5.243, 8.81, 12.801], [8.184, 4.45, 11.672], [3.502, 5.22, 10.482], [8.346, 4.826, 5.027], [8.96, 7.206, 16.476], [3.378, 5.426, 22.163], [10.377, 0.175, 22.159], [8.606, 1.545, 20.398], [6.877, 7.953, 21.972], [5.068, 1.617, 20.323], [8.528, 3.863, 19.092], [3.589, 7.993, 19.814], [6.898, 6.323, 18.309], [10.429, 1.704, 18.1], [1.442, 10.066, 16.562], [10.378, 3.952, 23.548], [0.011, 9.244, 18.658], [8.626, 2.658, 23.92], [3.227, 4.898, 18.614], [1.628, 1.289, 22.442], [5.769, 2.654, 14.916], [5.127, 7.911, 23.928], [3.378, 3.95, 23.545], [5.11, 6.584, 20.357], [5.129, 1.288, 22.442], [6.272, 10.414, 15.05], [1.951, 4.328, 13.659], [1.404, 7.203, 16.972], [3.376, 2.699, 21.959], [10.372, 8.594, 16.622], [7.704, 4.16, 16.094], [1.631, 5.098, 23.979], [3.378, 0.172, 22.156], [8.628, 6.544, 22.459], [1.627, 2.658, 23.913], [5.357, 3.917, 19.279], [1.385, 5.208, 17.712], [8.628, 10.355, 23.976], [10.378, 5.428, 22.167], [6.732, 7.604, 19.869], [10.377, 9.208, 23.555], [1.536, 0.504, 18.416], [1.809, 7.024, 20.27], [5.128, 2.657, 23.914], [10.37, 2.703, 21.961], [8.673, 5.503, 17.478], [5.128, 5.097, 23.978], [10.47, 7.698, 19.858], [10.369, 7.955, 21.973], [8.625, 7.912, 23.934], [0.304, 8.607, 14.558], [6.876, 2.701, 21.96], [1.444, 1.398, 20.309], [8.627, 1.291, 22.445], [6.947, 2.626, 19.707], [5.13, 6.54, 22.456], [6.879, 3.95, 23.547], [5.542, 9.11, 19.568], [4.132, 7.292, 17.998], [1.3, 3.928, 19.514], [4.554, 0.925, 14.761], [3.378, 9.206, 23.551], [6.88, 5.426, 22.164], [1.629, 10.353, 23.973], [10.193, 2.75, 19.794], [5.127, 10.353, 23.974], [1.625, 7.912, 23.926], [8.63, 5.099, 23.98], [5.028, 5.463, 17.988], [3.327, 3.139, 19.742], [6.878, 9.206, 23.554], [2.199, 4.16, 16.252], [1.628, 6.541, 22.456], [6.879, 0.173, 22.159], [3.375, 7.951, 21.971], [10.211, 6.16, 18.676], [3.191, 8.521, 16.402], [0.712, 0.646, 12.355], [6.829, 1.574, 18.094], [6.951, 2.484, 12.677], [1.202, 0.364, 14.394], [8.608, 7.145, 20.39], [0.458, 2.433, 15.038], [9.222, 2.376, 16.329], [7.974, 10.451, 14.758], [9.502, 7.923, 13.47], [8.288, 1.655, 14.209], [5.014, 0.44, 18.42], [10.188, 4.319, 16.942], [3.124, 1.821, 18.303], [2.922, 9.602, 18.962], [2.173, 5.643, 12.055], [9.213, 10.372, 16.11], [6.668, 6.823, 11.918], [2.842, 2.009, 14.737], [4.984, 3.058, 10.607], [8.158, 8.996, 13.674]]}, "structure_after_r2SCAN": {"cell_angstrom": [10.5, 10.5, 29.0], "elements": "O Si Si Si O O O Si O O O Si Si O Si O Si Si Si O Si O O Si O O O Si Si O O O O O Si O O Si O O Si O O O O Si O O Si O O O O Si O Si O O O Si Si O O Si O O O O O O O O O O O O O O O Hf O O O Hf O O O Hf O O Hf O Hf O O O O Hf O O O Hf O O Hf O O Hf Hf Hf O O O Hf O Hf O O O O O Hf Hf Hf Hf O O O Hf Hf O O Hf O O O Hf Hf Hf O Hf O O O Sm O O Sm Sm O O Sm Ti Ti O Sm O O O Sm O O O O O", "tags": "001111000001101110010001101001100011101001111100110101001111100011011110122121111112121212212111211222211221211221212212121221111222122211212221111111111111111111111", "positions_angstrom": [[3.377, 3.662, 5.697], [4.443, 4.417, 6.681], [7.018, 6.358, 8.88], [4.024, 2.005, 11.328], [5.152, 8.742, 10.26], [10.394, 5.887, 11.082], [4.053, 10.207, 8.146], [3.452, 9.07, 7.143], [10.32, 10.194, 5.511], [0.429, 7.787, 6.794], [9.6, 4.135, 7.009], [3.8, 8.825, 13.467], [4.958, 10.185, 9.492], [0.727, 4.237, 5.053], [6.223, 4.592, 15.33], [4.14, 0.647, 10.495], [9.765, 7.318, 10.422], [1.226, 7.245, 8.142], [0.24, 4.218, 8.127], [8.793, 6.584, 13.575], [5.361, 7.169, 6.625], [0.87, 9.965, 7.966], [9.397, 2.346, 5.02], [6.132, 8.605, 11.573], [0.69, 1.465, 9.75], [4.699, 8.564, 6.239], [4.047, 0.6, 16.572], [9.644, 3.925, 5.422], [10.428, 0.563, 8.641], [2.806, 8.135, 12.42], [9.082, 10.436, 9.318], [4.219, 6.012, 6.558], [7.773, 5.666, 7.653], [6.551, 6.678, 5.633], [0.911, 1.894, 11.308], [7.798, 1.625, 11.01], [9.822, 3.991, 9.449], [0.819, 9.331, 6.466], [5.15, 5.462, 16.141], [2.749, 7.837, 7.981], [1.814, 3.294, 5.9], [0.463, 7.804, 9.463], [4.818, 1.823, 12.734], [3.238, 10.298, 14.084], [6.608, 5.071, 13.732], [1.745, 3.841, 14.944], [6.019, 4.172, 6.288], [0.948, 5.666, 8.239], [7.723, 0.271, 10.168], [6.431, 0.278, 9.15], [9.992, 1.498, 7.387], [9.842, 8.297, 11.683], [1.41, 1.772, 5.49], [4.622, 4.522, 9.691], [2.364, 9.515, 6.015], [7.235, 5.285, 6.143], [3.99, 7.914, 14.77], [2.468, 2.424, 11.441], [8.298, 6.989, 9.752], [9.695, 4.397, 11.007], [7.562, 5.977, 12.755], [4.112, 3.984, 8.206], [5.928, 7.349, 8.153], [10.37, 1.303, 5.806], [6.11, 5.257, 9.658], [0.022, 3.247, 11.737], [1.483, 3.366, 7.498], [7.411, 9.507, 11.169], [5.276, 9.152, 12.811], [8.213, 4.719, 11.75], [3.523, 5.418, 10.404], [8.346, 4.826, 5.027], [8.825, 7.715, 16.609], [3.281, 6.085, 22.306], [10.28, 0.834, 22.302], [8.513, 2.164, 20.541], [6.78, 8.612, 22.115], [4.98, 2.26, 20.45], [8.445, 4.492, 19.292], [3.492, 8.549, 19.938], [6.784, 6.862, 18.433], [10.336, 2.231, 18.253], [1.32, 10.576, 16.68], [10.281, 4.611, 23.691], [-0.082, 9.753, 18.768], [8.529, 3.317, 24.062], [3.138, 5.434, 18.651], [1.53, 1.948, 22.585], [5.735, 3.093, 14.999], [5.029, 8.57, 24.071], [3.281, 4.61, 23.688], [5.002, 7.168, 20.516], [5.032, 1.947, 22.585], [6.174, 10.837, 15.125], [1.844, 4.794, 13.654], [1.317, 7.68, 17.055], [3.279, 3.358, 22.102], [10.272, 9.048, 16.749], [7.594, 4.685, 16.214], [1.534, 5.757, 24.122], [3.28, 0.832, 22.299], [8.53, 7.203, 22.602], [1.53, 3.317, 24.056], [5.275, 4.516, 19.361], [1.276, 5.707, 17.784], [8.531, 11.014, 24.119], [10.281, 6.087, 22.31], [6.63, 8.141, 20.004], [10.279, 9.867, 23.698], [1.463, 1.053, 18.523], [1.716, 7.614, 20.412], [5.03, 3.316, 24.057], [10.273, 3.362, 22.104], [8.569, 6.021, 17.638], [5.031, 5.756, 24.121], [10.369, 8.246, 19.994], [10.271, 8.614, 22.116], [8.528, 8.571, 24.077], [0.233, 8.993, 14.668], [6.779, 3.36, 22.103], [1.348, 1.986, 20.435], [8.53, 1.95, 22.588], [6.878, 3.267, 19.861], [5.032, 7.199, 22.599], [6.782, 4.609, 23.69], [5.465, 9.654, 19.693], [4.069, 7.833, 18.124], [1.219, 4.512, 19.633], [4.469, 1.424, 14.832], [3.28, 9.865, 23.694], [6.782, 6.085, 22.307], [1.532, 11.012, 24.116], [10.128, 3.317, 19.931], [5.029, 11.012, 24.117], [1.528, 8.571, 24.069], [8.532, 5.758, 24.123], [4.941, 5.998, 18.025], [3.248, 3.724, 19.851], [6.78, 9.865, 23.697], [2.059, 4.687, 16.279], [1.53, 7.2, 22.599], [6.781, 0.832, 22.302], [3.278, 8.61, 22.114], [10.13, 6.728, 18.783], [3.129, 9.003, 16.425], [0.563, 0.755, 12.337], [6.844, 2.244, 18.207], [6.917, 2.769, 12.63], [1.085, 0.832, 14.453], [8.51, 7.708, 20.525], [0.35, 2.948, 15.081], [9.04, 2.807, 16.463], [7.885, 10.764, 14.824], [9.516, 8.3, 13.485], [8.26, 1.928, 14.219], [4.992, 1.017, 18.513], [10.06, 4.808, 17.105], [3.02, 2.404, 18.424], [2.835, 10.172, 19.11], [2.202, 6.107, 11.987], [9.078, 10.767, 16.223], [6.667, 7.069, 11.95], [2.768, 2.532, 14.77], [4.92, 3.2, 10.638], [8.142, 9.346, 13.684]]}, "notes_on_the_results": {"known_limit": "Where our DFT code holds a lanthanide's 4f shell in the core, it uses pslibrary's PAW files with an added f projector. That projector was set by agreement with VASP, so a repeat in VASP isn't wholly independent. "}, "run_times": ["melt and quench of 2 cells with the learned potential PET-MAD, 64 runs (165 atoms): 2,816 to 5,030 s each on 4 vCPUs (AMD EPYC, Intel Xeon).", "r²SCAN relaxation in our DFT code, 128 runs (165 atoms): 167 to 1,316 s each on 16 vCPUs (AMD EPYC, Intel Xeon).", "HSE06 single point in our DFT code, 4 runs (165 atoms): 504 to 948 s each on 16 vCPUs (AMD EPYC, Intel Xeon)."]}